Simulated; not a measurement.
{"title": "A matched pair for the selective deposition of Mo: MoCl₅, with pyridine as the inhibitor, on Mo(110) and on TiO₂", "precursor": "MoCl₅ [molybdenum pentachloride]", "inhibitor": "pyridine", "co-reactant": "H₂ [hydrogen]", "series": ["Selective deposition: MoCl₅ [molybdenum pentachloride], after each inhibitor, on two surfaces. The first is bare Mo(110), and the second is amorphous TiO₂ with 4.1 OH per nm²", "Selective deposition: MoCl₅ [molybdenum pentachloride], after pyridine, on two surfaces. The first is bare Mo(110), and the second is each member in turn"], "method": "Plane-wave PAW DFT, on periodic slabs. Learned potentials quenched any glass and proposed the poses and paths, and r²SCAN+rVV10 refined the lowest, so it gives the structures, bond lengths and charges. The other functionals' energies are single points on those structures, with hybrids only where the slab has a gap. A lower pose or path may exist, and only a few sorts of first reaction were searched. On a layer those were up to three sorts at what is left of the surface, and one attack on the inhibitor.", "known_errors": "Such calculations failed our test of whether they predict a measured selectivity. A kinetic rule, which we fixed beforehand, turned their energies into a call of growth on one surface, on the other, or with no selectivity. It was right for 22 of 50 published cases (44%), where always saying “no selectivity” is right for 25. Of the 25 selective cases it got 6 and had 3 backwards, and it called 9 of the other 25 selective. Where all the functionals agreed it was right for 19 of 38. On 24 further cases it got 11, as does that same guess. This tests the slabs, the energies and that rule together, and says nothing of any one energy's accuracy. The simpler comparisons of rates that are given here weren't tested themselves, and neither they nor the methods' agreement should be read as a forecast of whether or where a film grows. Each surface is one small, ideal patch, which is taken to stay as it is. A rate is that of the most reactive site that was found, however scarce, so a face with few such sites can seem as reactive as one with many. Steps, grain boundaries, dirt, later reactions, the precursor's decomposition in the gas and the growth of nuclei are left out, so a ratio of first steps' rates isn't a film's selectivity. This method's transition states missed our check against measurements: r²SCAN+rVV10 put 18 of 19, mostly of small molecules on silicon and metals, lower against the gas than experiments do, and was off by 0.38 eV on average (76% of their mean size, or 3.7 decades in a rate at 250 °C), and rev-vdW-DF2 by 0.30 eV (59%). A second check judged r²SCAN+rVV10's mean errors by pass marks that we fixed beforehand. Its measurements are mostly of small molecules, and its desorptions mostly of weakly bound ones, near 200 K. The 55 free-energy barriers to desorption from metals were 22% off, mostly too high, which passes, but is no better than guessing one value for all (rev-vdW-DF2 was 30% off, mostly too low, and misses). Without Au and Ag r²SCAN+rVV10's error is 32%, which would miss. The 31 on bare oxides and graphite were 18% off, which passes (rev-vdW-DF2 was 29% off, and misses). The 20 prefactors of desorption were 1.5 decades off, mostly too high, which only just passes, but is no better than guessing one value for all. The 16 free-energy barriers to a first reaction on metals were 26% off, mostly too low, which misses (rev-vdW-DF2 was 26% off, mostly too low, and misses). The 14 free-energy barriers to a layer's decomposition on metals were 51% off, mostly too high, which misses, and is no better than guessing one value for all (rev-vdW-DF2 was 50% off, and misses). The worst was four times too high, in a perfect layer that left its fragments no free site, and 3 more layers gave no value. The 10 chances that a precursor reacts at a collision were 4.2 decades off, too high in 8, which misses, and is no better than guessing one value for all (rev-vdW-DF2 was 4.0 decades off, too high in 8, and misses). About half of those references are our estimates from the dose that saturates a face, whereas the calculation is for its best site. The 12 chances that H₂ or CH₄ reacts at a collision with a metal were 1.6 decades off, too high in 12, which passes (rev-vdW-DF2 was 1.0 decades off, too high in 10, and passes). The 43 full layers' densities were 27% off, which misses. On metals the outcome was right for 42 of 43 molecules that react on heating, and 18 of 27 that leave whole, which misses. Another 5 of its slowest cases hadn't ended. No rate was checked for a precursor of Mo, Ru or Hf, on a native oxide, or for any precursor on a layer.", "definitions": "Energies are electronic ones, in eV, with no zero-point term. A binding energy, a top and a reaction energy count from the surface and the molecule apart, and are negative where they lie lower. A reaction's top is its highest saddle, or what stands in for one, and its products may lie higher still. Its barrier is that top above the whole molecule's bound state, as it's given. No barrier was searched between that state and the gas or a path's start, so the desorption barrier is taken as the binding's size. A reaction's values are those of the site where its path was followed, and its product may lie lower at another. A table of the fastest reaction's rates takes each method's own fastest at each temperature. But on a layer each reaction's way in from the gas was followed too, and gives the top where it's the harder step. A layer's loss counts from the intact layer, with any co-reactant apart. It's that of one of the better-held molecules, so a weaker one may go sooner, and the last ones later. A method that has no value for it is given r²SCAN+rVV10's in the fates. Those and the uptakes are a freshly dosed layer's, before any co-reactant. A star marks what is bound to the surface, and ·H a molecule or ligand that has taken up a hydrogen.", "rates": {"about": "Rates are by transition-state theory, from each named method's energies on r²SCAN+rVV10's structures, with a value for each temperature. The spread is the range of the methods' logarithms. rev-vdW-DF2 and optB88-vdW are close kin, so their agreement shows little. Gases are ideal, with their translation, rigid rotation, symmetry number and spin. Calculated vibrations are r²SCAN+rVV10's harmonic ones, of the whole molecule and of the surface's light atoms that it engages. A small imaginary one counts as real, and any under 50 cm⁻¹ is raised to that. Vibrations from the clean face are r²SCAN+rVV10's harmonic ones for the same sort of state without the inhibitor, so they leave out any entropy that crowding takes. Estimated vibrations come from a rule of ours, which turns a gas's rigid motions into soft vibrations and is fitted to calculated ones, so their prefactors are only typical ones. On 919 calculated states, most of them outside that fit, it misses the free energy's thermal part by 12% on average (about 13-fold in a rate at 280 °C), and by far more with bulky ligands, so it's shifted to match a like calculated state where there is one. Every site is taken to cover 0.2 nm², to match the calculated one, to ignore its neighbours and to trap each molecule that strikes it while it's empty. Desorption follows from that by detailed balance. “At once” marks a constant over kT/h, about 10¹³ s⁻¹, where this theory fails and no spread is given. A reaction's rate is how fast an unreacted site is converted for good, if that were its only reaction. A product can fall back until its by-product leaves, or until a further step uses it up, which is assumed to take a second. Only the time that a site spends unreacted is counted, so a rate can exceed that step's. A reaction with no barrier, whose product lies below the bound molecule, is taken straight from the gas, with no wait as that molecule, so its rate is an upper limit. A layer's group that leaves as a molecule counts as lost only once it's in the gas. An H atom that splits off an arriving molecule on a metal is assumed not to return. The rate includes the wait for a molecule, so it can't exceed the collisions, and methods that all reach that limit may still differ on the barrier. Tunnelling, other conformers and a weakly bound molecule's free gliding are left out, so the spread isn't the whole error. These are single steps on an ideal face, and not rates of growth.", "celsius": [250, 400, 550], "pressures_Pa": {"precursor": 10, "inhibitor": 100, "co-reactant": 100}}, "surfaces": {"Mo(110)": {"is": "bare Mo(110)", "work_function_eV": {"r²SCAN+rVV10": 4.74}}, "TiO₂": {"is": "amorphous TiO₂ with 4.1 OH per nm²", "note": "This is one patch of 1.5 nm² of one glass, whose sites differ from each other and from other patches'. It has a hollow about 5 Å deep.", "slab's_band_edges_from_the_vacuum_eV": {"r²SCAN+rVV10": {"highest_filled": -7.82, "lowest_empty": -4.6}, "HSE06-D3(BJ)": {"highest_filled": -8.55, "lowest_empty": -4.15}}}}, "precursor_on_the_clean_surfaces": {"Mo(110)": {"cell": "1.12 nm², 64 atoms before the gas, 3×3 k-points and 510 eV", "doubts": ["Some of these results are doubtful; see the notes after them."], "whole_molecule": {"held_by": "4 bonds between its Mo and the face's Mo and 8 bonds between its Cl and the face's Mo", "shortest_distances_Å": {"its Mo to the face's Mo": 2.58, "its Cl to the face's Mo": 2.41}, "its_most_stretched_bond": "Mo–Cl, by 16%", "bader_charge_of_the_bound_molecule_e": -1.8, "binding_energy_eV": {"r²SCAN+rVV10": -6.78, "rev-vdW-DF2": -6.31, "optB88-vdW": -6.23, "spread": "0.55 eV (8%)"}, "vibrations": "calculated", "desorption": {"log10_prefactor_per_second_at_400_C": 17.4, "log10_rate_constant_per_second": {"r²SCAN+rVV10": [-46.6, -32.3, -23.3], "rev-vdW-DF2": [-42.0, -28.8, -20.4], "optB88-vdW": [-41.3, -28.2, -19.9], "spread": [5.3, 4.1, 3.4]}}}, "fastest_reaction_by_r²SCAN+rVV10_at_400_C": {"equation": "MoCl₅ → MoCl₄* + Cl*", "doubts": ["Some of these results are doubtful; see the notes after them."], "sort": "scission of its Mo–Cl bond", "bader_charge_of_the_gas's_atoms_at_its_end_e": -2.19, "reaction_energy_eV": {"r²SCAN+rVV10": -7.56, "rev-vdW-DF2": -6.98, "optB88-vdW": -6.85, "spread": "0.71 eV (9%)"}, "vibrations": "calculated", "notes_on_the_results": {"doubts": ["No barrier was found on the path to its product, so its rate is an upper limit."]}}, "log10_rate_of_the_fastest_reaction_per_site_per_second": {"r²SCAN+rVV10": [4.1, 4.1, 4.0], "rev-vdW-DF2": [4.1, 4.1, 4.0], "optB88-vdW": [4.1, 4.1, 4.0], "spread": [0.0, 0.0, 0.0]}, "notes_on_the_results": {"doubts": ["The search for poses also met a reacted state (MoCl₅ → MoCl₃* + Cl* + Cl*) at about -7.7 eV in r²SCAN+rVV10, below the bound molecule and every product on the surface that is given. No path to it is given, so the molecule may be held more firmly than these values and rates suggest."]}}, "TiO₂": {"cell": "1.46 nm², 117 atoms before the gas, 1×1 k-points and 540 eV", "doubts": ["Some of these results are doubtful; see the notes after them."], "whole_molecule": {"held_by": "1 bond between its Mo and the face's O, 2 bonds between its Cl and the face's Ti and 1 hydrogen bond between its Cl and the face's H", "shortest_distances_Å": {"its Mo to the face's O": 1.76, "its Cl to the face's Ti": 2.46, "its Cl to the face's H": 2.37}, "its_most_stretched_bond": "Mo–Cl, by 19%", "bader_charge_of_the_bound_molecule_e": -0.45, "binding_energy_eV": {"r²SCAN+rVV10": -1.52, "rev-vdW-DF2": -1.21, "optB88-vdW": -1.39, "HSE06-D3(BJ)": -1.62, "spread": "0.41 eV (27%)"}, "vibrations": "calculated", "desorption": {"log10_prefactor_per_second_at_400_C": 18.1, "log10_rate_constant_per_second": {"r²SCAN+rVV10": [4.8, 7.8, 9.6], "rev-vdW-DF2": [7.8, 10.1, 11.5], "optB88-vdW": [6.0, 8.7, 10.4], "HSE06-D3(BJ)": [3.8, 7.0, 9.0], "spread": [4.0, 3.1, 2.5]}}}, "fastest_reaction_by_r²SCAN+rVV10_at_400_C": {"equation": "O–H* + MoCl₅ → O–MoCl₄* + HCl", "sort": "exchange of its Cl with the face's O–H", "lengths_at_its_top_Å": {"O–H, parting": 1.07, "H–Cl, forming": 1.72, "Mo–O, forming": 1.89}, "barrier_eV": {"rev-vdW-DF2": 0.5, "optB88-vdW": 0.49, "HSE06-D3(BJ)": 0.51}, "top_eV": {"r²SCAN+rVV10": -0.98, "rev-vdW-DF2": -0.71, "optB88-vdW": -0.9, "HSE06-D3(BJ)": -1.12, "spread": "0.41 eV (42%)"}, "reaction_energy_with_the_by_product_in_the_gas_eV": {"r²SCAN+rVV10": -1.39, "rev-vdW-DF2": -1.15, "optB88-vdW": -1.32, "HSE06-D3(BJ)": -1.6, "spread": "0.45 eV (32%)"}, "desorption_barrier_of_the_by_product_eV": {"r²SCAN+rVV10": 0.44, "rev-vdW-DF2": 0.35, "optB88-vdW": 0.41, "HSE06-D3(BJ)": 0.4, "spread": "0.09 eV (20%)"}, "vibrations": "calculated and estimated"}, "log10_rate_of_the_fastest_reaction_per_site_per_second": {"r²SCAN+rVV10": [4.1, 4.0, 3.6], "rev-vdW-DF2": [3.9, 2.9, 2.1], "optB88-vdW": [4.1, 3.9, 3.2], "HSE06-D3(BJ)": [4.1, 4.1, 3.9], "spread": [0.2, 1.2, 1.8]}, "other_reactions": [{"equation": "MoCl₅ → MoCl₄* + Cl*, with one of the face's O pulled off it and onto the Mo", "r²SCAN+rVV10": {"top_eV": -1.41, "reaction_energy_eV": -2.03}, "notes_on_the_results": {"doubts": ["At 400 °C its product mostly falls back."]}}], "notes_on_the_results": {"doubts": ["One of the face's protons moved to, or well towards, another atom under the bound molecule. The binding includes that, and no barrier to it was searched for.", "D3's coefficients for Mo switch near these structures, by a step of about 0.08 eV for each such atom, so HSE06-D3(BJ)'s values are less sure."]}}}, "inhibitor_on_the_clean_surfaces": {"Mo(110)": {"cell": "1.12 nm², 64 atoms before the gas, 3×3 k-points and 510 eV", "whole_molecule": {"held_by": "1 bond between its N and the face's Mo and 9 bonds between its C and the face's Mo", "shortest_distances_Å": {"its N to the face's Mo": 2.08, "its C to the face's Mo": 2.2}, "its_most_stretched_bond": "C–N, by 6%", "bader_charge_of_the_bound_molecule_e": -1.15, "binding_energy_eV": {"r²SCAN+rVV10": -3.17, "rev-vdW-DF2": -2.86, "optB88-vdW": -2.65, "spread": "0.52 eV (16%)"}, "vibrations": "calculated", "desorption": {"log10_prefactor_per_second_at_400_C": 17.9, "log10_rate_constant_per_second": {"r²SCAN+rVV10": [-12.4, -5.6, -1.4], "rev-vdW-DF2": [-9.4, -3.3, 0.6], "optB88-vdW": [-7.4, -1.7, 1.8], "spread": [5.0, 3.9, 3.2]}}}, "fastest_reaction_by_r²SCAN+rVV10_at_400_C": {"equation": "pyridine → C₅H₄N* + H*, by C–H scission", "doubts": ["Some of these results are doubtful; see the notes after them."], "sort": "scission of one of its C–H bonds", "lengths_at_its_top_Å": {"C–H, parting": 1.66}, "bader_charge_of_the_gas's_atoms_at_its_end_e": -1.78, "barrier_eV": {"r²SCAN+rVV10": 0.82, "rev-vdW-DF2": 0.76, "optB88-vdW": 0.78, "spread": "0.06 eV (7%)"}, "top_eV": {"r²SCAN+rVV10": -2.35, "rev-vdW-DF2": -2.1, "optB88-vdW": -1.87, "spread": "0.48 eV (20%)"}, "reaction_energy_eV": {"r²SCAN+rVV10": -3.29, "rev-vdW-DF2": -2.95, "optB88-vdW": -2.74, "spread": "0.55 eV (17%)"}, "vibrations": "calculated", "log10_prefactor_per_second_at_400_C": 13.5, "notes_on_the_results": {"doubts": ["By r²SCAN+rVV10 at 400 °C its H could return within a second, so its rate holds only if that H is carried off."]}}, "log10_rate_of_the_fastest_reaction_per_site_per_second": {"r²SCAN+rVV10": [5.4, 5.4, 5.3], "rev-vdW-DF2": [5.4, 5.4, 5.3], "optB88-vdW": [5.4, 5.4, 5.3], "spread": [0.0, 0.0, 0.0]}}, "TiO₂": {"cell": "1.46 nm², 117 atoms before the gas, 1×1 k-points and 540 eV", "whole_molecule": {"held_by": "1 bond between its N and the face's Ti", "shortest_distances_Å": {"its N to the face's Ti": 2.25}, "bader_charge_of_the_bound_molecule_e": 0.12, "binding_energy_eV": {"r²SCAN+rVV10": -1.39, "rev-vdW-DF2": -1.22, "optB88-vdW": -1.4, "HSE06-D3(BJ)": -1.44, "ωB97M-V": -1.41, "spread": "0.22 eV (16%)"}, "vibrations": "calculated", "desorption": {"log10_prefactor_per_second_at_400_C": 16.8, "log10_rate_constant_per_second": {"r²SCAN+rVV10": [5.0, 7.7, 9.3], "rev-vdW-DF2": [6.6, 8.9, 10.3], "optB88-vdW": [4.9, 7.6, 9.3], "HSE06-D3(BJ)": [4.6, 7.3, 9.0], "ωB97M-V": [4.8, 7.5, 9.2], "spread": [2.0, 1.6, 1.3]}}}, "fastest_reaction_by_r²SCAN+rVV10_at_400_C": {"equation": "pyridine → C₅H₅N(H)*, with what it took from the face in brackets", "doubts": ["Some of these results are doubtful; see the notes after them."], "sort": "a reaction in which the face's O–H bond parts", "bader_charge_of_the_gas's_atoms_at_its_end_e": 0.31, "reaction_energy_eV": {"r²SCAN+rVV10": -1.44, "rev-vdW-DF2": -1.4, "optB88-vdW": -1.61, "HSE06-D3(BJ)": -1.61, "ωB97M-V": -1.44, "spread": "0.21 eV (15%)"}, "vibrations": "calculated", "notes_on_the_results": {"doubts": ["No barrier was found on the path to its product. By r²SCAN+rVV10 at 400 °C its product mostly falls back, so its rate rests on the assumed further step, and would be higher if that is quicker."]}}, "log10_rate_of_the_fastest_reaction_per_site_per_second": {"r²SCAN+rVV10": [0.9, -2.0, -3.8], "rev-vdW-DF2": [0.5, -2.3, -4.0], "optB88-vdW": [2.5, -0.7, -2.7], "HSE06-D3(BJ)": [2.5, -0.7, -2.7], "ωB97M-V": [0.9, -2.0, -3.8], "spread": [2.0, 1.6, 1.3]}}}, "inhibitor_layers": {"Mo(110)": {"form": "a layer of C₅H₄N from pyridine, held by N–Mo and C–Mo bonds (pyridine → C₅H₄N* + ½ H₂)", "molecules_in_the_cell": 7, "molecules_per_nm2": 4.6, "height_Å": 5.1, "bonds_to_the_face": {"C–Mo": {"for_each_molecule": 2.7, "mean_Å": 2.32}, "N–Mo": {"for_each_molecule": 2.3, "mean_Å": 2.28}}, "share_of_the_face_hidden_from_above": 0.93, "widest_opening_from_above_Å": 1.1, "widest_opening_with_one_missing_Å": 1.5, "energy_of_adding_the_first_eV": {"r²SCAN+rVV10": -2.46, "rev-vdW-DF2": -2.28, "optB88-vdW": -2.1, "spread": "0.36 eV (15%)"}, "loss_by_H₂": {"equation": "C₅H₄N* + H₂ → pyridine + H*", "doubts": ["Some of these results are doubtful; see the notes after them."], "top_eV": {"rev-vdW-DF2": 0.14, "optB88-vdW": 0.24}, "reaction_energy_with_the_by_product_in_the_gas_eV": {"r²SCAN+rVV10": 0.96, "rev-vdW-DF2": 0.82, "optB88-vdW": 0.85, "spread": "0.14 eV (15%)"}, "vibrations": "calculated", "log10_rate_per_molecule_per_second": {"r²SCAN+rVV10": [-5.9, -0.7, 1.7], "rev-vdW-DF2": [-2.7], "optB88-vdW": [-2.4, 1.1, 1.9]}, "notes_on_the_results": {"doubts": ["Its path passes through a minimum at -1.45 eV in r²SCAN+rVV10, and its rate includes the wait there, with another state's vibrations standing in for that minimum's.", "Its saddle is DFT's version of a proposed path's top, and wasn't joined to the reactants and the product, so a higher one may lie on the way.", "The saddle relaxes back to a split H₂, whose energy is known only in r²SCAN+rVV10. The other methods' rates shift that by their median difference in 35 like losses on this face.", "The layer is crowded, in that its weakest molecule gains 1.4 eV less than a lone one in r²SCAN+rVV10. Any one molecule's loss can relieve that, so a fast loss may only thin the layer."]}}}, "TiO₂": {"form": "a layer of C₅H₆N from pyridine, in place of some of the face's H (pyridine + H* → C₅H₆N*)", "doubts": ["Some of these results are doubtful; see the notes after them."], "molecules_in_the_cell": 2, "molecules_per_nm2": 1.4, "height_Å": 1.5, "hydrogen_bonds": {"its N–H to the face's O": {"for_each_molecule": 1.0, "mean_Å": 1.77}}, "share_of_the_face_hidden_from_above": 0.37, "widest_opening_from_above_Å": 6.5, "widest_opening_with_one_missing_Å": 7.6, "face's_protons_left_in_the_cell": {"O–H": 4}, "energy_of_adding_the_first_eV": {"r²SCAN+rVV10": -1.44, "rev-vdW-DF2": -1.4, "optB88-vdW": -1.61, "HSE06-D3(BJ)": -1.62, "ωB97M-V": -1.44, "spread": "0.22 eV (15%)"}, "notes_on_the_results": {"doubts": ["The layer that we call full hides 37% of the face, not counting the face's own groups, and has an opening 6.5 Å wide. One more molecule can be added, and only our criterion on its energy stops the layer there."]}}}, "precursor_on_a_full_layer": {"Mo(110)": {"cell": "1.54 nm², with 158 atoms in the slab and its layer, 2×2 k-points and a cutoff of 510 eV", "doubts": ["Some of these results are doubtful; see the notes after them."], "not_searched": ["No further reaction was searched, since in the learned potential the precursor reacts freely with the face itself."], "whole_molecule": {"held_by": "the charge that it has traded with the surface, with no bond or hydrogen bond, going by distances", "shortest_distances_Å": {"its Cl to an inhibitor's H": 2.54}, "height_of_its_Mo_above_the_undisturbed_layer's_highest_heavy_atom_Å": 2.6, "bader_charge_of_the_bound_molecule_e": -0.9, "binding_energy_eV": {"r²SCAN+rVV10": -2.51, "rev-vdW-DF2": -2.02, "optB88-vdW": -2.28, "spread": "0.49 eV (20%)"}, "vibrations": "estimated", "desorption": {"log10_prefactor_per_second_at_400_C": 16.8, "log10_rate_constant_per_second": {"r²SCAN+rVV10": [-6.0, -0.9, 2.3], "rev-vdW-DF2": [-1.2, 2.8, 5.4], "optB88-vdW": [-3.7, 0.9, 3.8], "spread": [4.8, 3.7, 3.1]}}}, "fastest_reaction_by_r²SCAN+rVV10_at_400_C": {"equation": "MoCl₅ → MoCl₄* + Cl*, where the product has changes beyond this equation (1 more Cl parted from the Mo)", "doubts": ["Some of these results are doubtful; see the notes after them."], "sort": "scission of its Mo–Cl bond", "reaction_energy_eV": {"r²SCAN+rVV10": -2.32, "rev-vdW-DF2": -1.68, "optB88-vdW": -1.66, "spread": "0.66 eV (28%)"}, "vibrations": "from the clean face and estimated", "notes_on_the_results": {"doubts": ["No barrier was found on the path to its product. By r²SCAN+rVV10 at 400 °C its product mostly falls back, so its rate rests on the assumed further step, and would be higher if that is quicker.", "That nothing hinders its way from the gas is the learned potential's finding alone.", "Other bonds changed too, or an inhibitor was pushed up, and the energies include that."]}}, "note_on_the_rates": "They take the molecule to wait as the bound ion, whose coverage isn't known. An empty site's rate, which is an upper limit, has a log10 of 2.3 at 400 °C in r²SCAN+rVV10.", "log10_rate_of_the_fastest_reaction_per_site_per_second": {"r²SCAN+rVV10": [-3.0, -2.6, -2.4], "rev-vdW-DF2": [-4.4, -3.7, -4.6], "optB88-vdW": [-7.1, -5.8, -5.2], "spread": [4.1, 3.2, 2.8]}, "notes_on_the_results": {"doubts": ["The bound precursor is partly or wholly an ion, with no bond to the face or the layer. Such ions repel, so this binding holds only for about one to a cell, and doesn't show that they would fill the sites. No hybrid checked that transfer of charge, which semilocal functionals tend to overstate."]}}, "TiO₂": "It wasn't calculated, since this layer isn't shown to stay at any of these temperatures, by any of the methods."}, "precursor_on_a_layer_with_one_molecule_missing": {"Mo(110)": {"cell": "1.54 nm², with 148 atoms in the slab and its layer, 2×2 k-points and a cutoff of 510 eV", "doubts": ["Some of these results are doubtful; see the notes after them."], "not_searched": ["No further reaction was searched, since in the learned potential the precursor reacts freely with the face itself."], "whole_molecule": {"held_by": "the charge that it has traded with the surface, with no bond or hydrogen bond, going by distances", "shortest_distances_Å": {"its Cl to the face's Mo": 3.49}, "height_of_its_Mo_above_the_undisturbed_layer's_highest_heavy_atom_Å": 1.6, "bader_charge_of_the_bound_molecule_e": -0.99, "binding_energy_eV": {"r²SCAN+rVV10": -2.58, "rev-vdW-DF2": -1.99, "optB88-vdW": -2.3, "spread": "0.59 eV (23%)"}, "vibrations": "estimated", "desorption": {"log10_prefactor_per_second_at_400_C": 16.8, "log10_rate_constant_per_second": {"r²SCAN+rVV10": [-6.6, -1.4, 1.9], "rev-vdW-DF2": [-1.0, 3.0, 5.5], "optB88-vdW": [-3.9, 0.7, 3.6], "spread": [5.6, 4.4, 3.6]}}}, "fastest_reaction_by_r²SCAN+rVV10_at_400_C": {"equation": "MoCl₅ → MoCl₄* + Cl*", "doubts": ["Some of these results are doubtful; see the notes after them."], "sort": "scission of its Mo–Cl bond", "reaction_energy_eV": {"r²SCAN+rVV10": -3.24, "rev-vdW-DF2": -2.6, "optB88-vdW": -2.65, "spread": "0.64 eV (20%)"}, "vibrations": "from the clean face and estimated", "notes_on_the_results": {"doubts": ["No barrier was found on the path to its product, so its rate is an upper limit.", "That nothing hinders its way from the gas is the learned potential's finding alone."]}}, "log10_rate_of_the_fastest_reaction_per_site_per_second": {"r²SCAN+rVV10": [4.1, 4.1, 4.0], "rev-vdW-DF2": [4.1, 3.9, 1.1], "optB88-vdW": [4.1, 4.0, 1.4], "spread": [0.0, 0.2, 2.9]}, "other_reactions": [{"equation": "MoCl₅ → its products* (Mo–Cl parted)", "doubts": ["Some of these results are doubtful; see the notes after them."], "r²SCAN+rVV10": {"reaction_energy_eV": -2.87}, "notes_on_the_results": {"doubts": ["No barrier was found.", "That nothing hinders its way from the gas is the learned potential's finding alone.", "Its product has a MoCl₄ with no bond to the face or the layer. Whether that would stay wasn't calculated."]}}], "notes_on_the_results": {"doubts": ["The bound precursor is partly or wholly an ion, with no bond to the face or the layer. Such ions repel, so this binding holds only for about one to a cell, and doesn't show that they would fill the sites. No hybrid checked that transfer of charge, which semilocal functionals tend to overstate."]}}, "TiO₂": "It wasn't calculated, since this layer isn't shown to stay at any of these temperatures, by any of the methods."}, "comparison": {"about": "These are calculated steps on ideal slabs, and no forecast of whether or where a film grows, even where the methods agree. A rule that we built on such steps called 22 of 50 published cases of selective deposition rightly (44%), where always saying “no selectivity” gets 25. What follows comes from the same states as the rates above. The precursor's uptake is how often an empty site gains it for at least a second. Where the bound molecule stays that long, every collision is assumed to count, less any that a calculated saddle before that state turns back. Otherwise it's the collisions times the chance of its likeliest reaction that leaves its central atom there. It has a range where a product can fall back or carry that atom off, or where the whole molecule, if it ignored its neighbours, would fill most sites but leaves within a second, as the further step that uses that state up takes a second or no time. Where r²SCAN+rVV10 has a by-product leave within that second, its calculated exit is the further step, and gives no range. By our own criterion the inhibitor stays where a lone molecule takes the layer's form within 100 s at 100 Pa, and then can't return to the gas within a second. A form that loses an H to a metal, or an acidic one to a bare metallic nitride's N or a metal's adsorbed O (whose hop to the metal is assumed), stays instead unless it's over 0.2 eV uphill in free energy, with that H adsorbed or gone as H₂ at 0.1 Pa, and always where we lack the H's energy. The layer is then taken to be complete, unless heat removes one of its molecules, or takes one over the top of a scission on a metal (other than a β hydrogen's), within a second, which may only thin it, and the precursor then has no rate. Nor has it where a form that wouldn't last crosses such a top, or loses one of two fragments other than H, sooner than it returns to the gas. Otherwise, where no form stays the surface is taken to be clean, though a few molecules may still break there, and where only another form does, whose layer wasn't calculated, the precursor has no rate. A layer is full by our own cut-off on what a further molecule gains, and a missing molecule's site is as it was before the inhibitor came. Further bonds, cross-links and reactions of a molecule's leftover ligands are left out, and only a few sorts of loss were searched. A form that has given off a by-product is assumed not to return, though on a hydroxylated oxide it might, by taking a neighbouring OH's proton.", "the_inhibitor's_fate": {"Mo(110)": {"note": "These leave out its decomposition, which has no calculated rate.", "r²SCAN+rVV10": ["stays unless it decomposes", "stays unless it decomposes", "stays unless it decomposes"], "rev-vdW-DF2": ["stays unless it decomposes", "stays unless it decomposes", "stays unless it decomposes"], "optB88-vdW": ["stays unless it decomposes", "stays unless it decomposes", "stays unless it decomposes"]}, "TiO₂": {"r²SCAN+rVV10": ["doesn't stay", "doesn't stay", "doesn't stay"], "rev-vdW-DF2": ["doesn't stay", "doesn't stay", "doesn't stay"], "optB88-vdW": ["doesn't stay", "doesn't stay", "doesn't stay"], "HSE06-D3(BJ)": ["doesn't stay", "doesn't stay", "doesn't stay"], "ωB97M-V": ["doesn't stay", "doesn't stay", "doesn't stay"]}}, "log10_of_the_precursor's_uptake_on_Mo(110)_over_that_on_TiO₂": {"without the inhibitor": {"r²SCAN+rVV10": [0.0, 0.4], "rev-vdW-DF2": [0.3, "0.0 to 1.2", "0.1 to 1.9"], "optB88-vdW": [0.0, 0.8]}}, "at_400_C": {"the inhibitor": "By r²SCAN+rVV10, on Mo(110) the inhibitor stays unless it decomposes, and on TiO₂ it doesn't stay. On Mo(110) H₂ removes a better-held molecule of the layer in very roughly 10^1 s (C₅H₄N* + H₂ → pyridine + H*, +1.0 eV), which may only thin it, as it's crowded. What that leaves can differ from the calculated gap. On Mo(110) no rate is given for the layer's loss by heat. The film's own surface is like Mo(110), so in this model further doses of the inhibitor would fare on the film as they do there.", "without the inhibitor": "By r²SCAN+rVV10, on Mo(110) the precursor binds by 6.8 eV and stays, and is assumed to be taken up at every collision, which is an upper limit, as any barrier on its way in is left out. On TiO₂ the precursor is taken up by reacting (O–H* + MoCl₅ → O–MoCl₄* + HCl), at about 10^4 s⁻¹. Its calculated uptake is within tenfold on the two by r²SCAN+rVV10 and optB88-vdW, but left undecided between the two by rev-vdW-DF2. It's over 1 s⁻¹ on both by all 3 methods."}}}